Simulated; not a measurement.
{"formula": "Cu3Au8Al2", "space_group": "C2/m", "property": "Bader charges", "method": {"name": "r²SCAN, with Bader's analysis of the density", "program": "our DFT code", "known_error": "In our tests on over 100 crystals, our DFT code's and VASP's mean charges of an element differed by 0.01 e in the median, and by about 0.3 e at most, in perchlorates, where our DFT code's match a calculation with all the electrons."}, "notes": ["Sites are numbered by element in the order of the structure's list, and are given only where an element's atoms differ by 0.05 e or more.", "A Bader charge is not an oxidation state: in a salt it's usually smaller, and in an alloy it also counts how the atoms share the space.", "Our own script averages the atoms' charges, and gives any maximum of the density on a bond between two like atoms of a non-metal or metalloid to those atoms.", "Electrons between the atoms, as in an electride, count as an atom's unless the density has a maximum there.", "The values leave out spin–orbit coupling."], "structure": {"cell": {"a": 10.889, "b": 7.328, "c": 5.522, "beta": 99.38}, "sites": [["Cu", "2a", 0, 0, 0], ["Cu", "4h", 0, 0.1673, 0.5], ["Au", "4i", 0.1941, 0, 0.3206], ["Au", "4i", 0.4133, 0, 0.6505], ["Au", "8j", 0.1222, 0.3035, 0.9184], ["Al", "4i", 0.1955, 0, 0.7761]], "relaxed_in": "r²SCAN", "starting_structure": "a calculated one from the Alexandria database"}, "values": {"mean_charges_e": {"Cu": 0.19, "Au": -0.57, "Al": 2.01}, "charges_of_unlike_sites_e": {"Au1": -0.58, "Au2": -0.43, "Au3": -0.64}, "mean_basin_volumes_Å3": {"Cu": 12.3, "Au": 21.0, "Al": 6.1}}, "ground_state": {"method": "r²SCAN", "program": "our DFT code", "energy_above_hull_meV_per_atom": 59, "magnetic_order": "none"}, "run_times": {"this_property": ["Our DFT code, r²SCAN single point with Bader charges (13 atoms, 448 k-points): 34 s on 16 vCPUs (Intel Xeon)."]}}